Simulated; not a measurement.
{"formula": "SrPd3In3", "space_group": "P6_3/m", "property": "orbital make-up of the electronic states", "method": {"name": "r²SCAN, with Löwdin's projections of the states", "program": "our DFT code", "known_error": "In our tests on 61 crystals, our DFT code and VASP agreed within 0.05 eV on a centre and 1 point on a share nine times in ten, but another choice of orbitals often changes a share by 10 to 60% of itself, and typically moves a centre by 0.1 eV, or by 0.3 for an early metal's d and 0.7 for a metal's p."}, "notes": ["Our DFT code projects the states on free atoms' orbitals, made orthogonal by Löwdin's method, and our own script averages over energy, so counts and shares are approximate.", "A shell's centre is the mean energy of the middle 80% of its filled states, over all its element's atoms, and its marks are the means around their 10% and 90% points. Its count includes its share of the bonds, so a formally empty shell has one too.", "Energies are from the Fermi level, and states are counted down to −12 eV, or −17 for In 5s and In 5p. A shell may have gaps between its marks, so its centre is a mean and needn't be a level. Weight in a distant band can pull a mark far out, and the centre too.", "Densities of states are of both spins, and are converged to about 5%, except beside narrow peaks and in dips. Those at the Fermi level are averaged over about 0.1 eV, so beside a steep edge they take in its tail.", "The rest of the states lies in shells that aren't named, such as most elements' outer s, or in no orbital, as between the atoms. Most metals' empty p shells aren't projected on, so their neighbours' counts and shares take in part of that weight.", "The empty d shell of Sr is projected on for the shares, and not for the counts.", "The d shell of Sr is wide enough to take in part of the neighbours' states, so its weight at the Fermi level can be too high.", "These states are calculated without spin–orbit coupling, which would split In 5p."], "values": {"filled_shells": {"Pd 4d": {"electrons_per_atom": 9.5, "centre_eV": -3.07, "lower_mark_eV": -4.3, "upper_mark_eV": -2.1}, "In 5s": {"electrons_per_atom": 1.3, "centre_eV": -5.61, "lower_mark_eV": -7.6, "upper_mark_eV": -1.5}, "In 5p": {"electrons_per_atom": 2.0, "centre_eV": -2.79, "lower_mark_eV": -6.1, "upper_mark_eV": -0.5}}, "states_at_the_fermi_level_per_eV_per_atom": 0.26, "mean_states_per_eV_per_atom_in_ranges_from_the_fermi_level": {"−1.5 to 0 eV": 0.38, "−0.3 to 0 eV": 0.26, "0 to 0.3 eV": 0.31, "0 to 1.5 eV": 0.43}, "shares_at_the_fermi_level_percent": {"In 5p": 51, "Pd 4d": 19, "Sr 4d": 9, "In 5s": 9, "the rest": 12}, "states_at_the_fermi_level_per_eV_per_atom_of_its_element": {"Sr 4d": 0.17, "Pd 4d": 0.12, "In 5s": 0.052, "In 5p": 0.31}}, "structure": {"cell": {"a": 9.074, "c": 4.524}, "sites": [["Sr", "2c", "1/3", "2/3", 0.25], ["Pd", "6h", 0.433, 0.0439, 0.25], ["In", "6h", 0.2992, 0.2498, 0.25]], "relaxed_in": "r²SCAN", "starting_structure": "a calculated one from the Alexandria database"}, "ground_state": {"method": "r²SCAN", "program": "our DFT code", "energy_above_hull_meV_per_atom": 115, "magnetic_order": "none"}, "notes_on_the_results": {"notes": ["Within 1.5 eV of the Fermi level the density of states, per eV and atom and averaged over about 0.1 eV, is highest (0.59) at +1.40 eV. Within 1.5 eV of the Fermi level it is lowest (0.25) at −0.15 eV."]}, "run_times": {"this_property": ["Our DFT code, r²SCAN single point with density of states, 2 runs (14 atoms, 200 k-points, 1,215-point k-mesh for the density of states): 40 to 45 s each on 16 vCPUs (Intel Xeon).", "Of these, the runs added for the analysis of the shells (methods run: r²SCAN) used 11 vCPU-minutes.", "Of these, the runs added for the analysis of the Fermi level (methods run: r²SCAN) used 12 vCPU-minutes.", "A calculation may also rest on runs that weren't added for it."]}}